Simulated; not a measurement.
{"formula": "KCl", "space_group": "Fm-3m", "property": "band gap under pressure", "method": {"name": "r²SCAN+rVV10, from cells of slightly less and more volume with the shape and atoms relaxed, at 0 K", "program": "dft", "known_error": "In our tests of r²SCAN on nine mostly stiff crystals without moments, the gap's dE/d ln V was on average 1.0 eV from the measured one and its dE/dP 7 meV per GPa, though a soft crystal's error per GPa can be many times that."}, "notes": ["The remaining notes are on the crystal's structure and ground state.", "The gap of a halide in r²SCAN+rVV10 is typically 25 to 35% too narrow, by our tests."], "caution": "The crystal's structure or ground state is in some doubt; see the notes after the results.", "values": {"gap_slope_with_pressure_meV_per_GPa": 175, "gap_slope_with_log_volume_eV": -3.68, "least_direct_gap_slope_with_log_volume_eV": -3.68, "hydrostatic_bulk_modulus_GPa": 21.0}, "measured": ["The measured bulk modulus is 18.2 GPa (quoted by Toher et al., arXiv:1611.05714, 2016).", "Crystals usually soften as they warm, so a modulus that is measured at room temperature tends to lie below the true one at 0 K.", "Measured: bulk modulus 18.2 GPa (298 K, adiabatic).", "Measured: bulk modulus 17.4 GPa (NaCl structure, 298 K, adiabatic).", "Measured: bulk modulus 18.2 GPa."], "structure": {"cell": {"a": 6.235}, "sites": [["K", "4a", 0, 0, 0], ["Cl", "4b", 0.5, 0.5, 0.5]], "relaxed_in": "r²SCAN+rVV10", "starting_structure": "a measured one from the Crystallography Open Database"}, "ground_state": {"method": "r²SCAN+rVV10", "program": "dft", "energy_above_hull_meV_per_atom": 0, "band_gap_eV": 5.82, "magnetic_order": "none"}, "notes_on_the_results": {"notes": ["With 2% less and more volume (steps of 0.02 in ln V), and the shape and atoms relaxed, the pressure changes by +0.44 and −0.40 GPa, which is a bulk modulus of 21.0 GPa.", "The r²SCAN+rVV10 gap changes by +75 meV when squeezed and by −73 meV when stretched, so dE/d ln V is −3.68 eV and dE/dP is 175.2 meV per GPa.", "The gap stays direct, so the least direct gap has nearly the same slope.", "The remaining notes are on the crystal's structure and ground state.", "Learned potentials relaxed some other structures of this formula and put them higher, and DFT didn't calculate them, so one may still be lower."]}, "run_times": {"this_property": ["r²SCAN+rVV10 relaxation in a fixed cell, 3 runs (2 atoms, 9×9×9 k-mesh, 1 step): 6 to 7 s each on 4 vCPUs (AMD EPYC), summing to 19 s.", "r²SCAN+rVV10 single point with band energies, 3 runs (2 atoms, bands at 32 k-points): from 6 s to 7 s (both of those: 5×5×5 k-mesh) on 4 vCPUs (AMD EPYC), summing to 20 s.", "Together these used 2.6 vCPU-minutes."]}}